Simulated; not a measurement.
{"formula": "RbLiPu2S4", "space_group": "Cmcm", "property": "magnetic ordering temperature, exchange couplings and magnons", "method": {"name": "r²SCAN fit to collinear orders' energies, with a classical Monte Carlo", "program": "The DFT code and UppASD 6.0.2", "known_error": "Our tests had too few crystals with such spins to give its error."}, "notes": ["The couplings are from the energies of collinear orders, with the relaxed crystal held. 17 runs were made, in cells of up to 32 atoms. The k-meshes have 24 to 48 points.", "The Curie–Weiss temperature is much rougher than an ordering temperature, and can have the wrong sign where couplings compete.", "With the same couplings, quantum spins S would have mean-field and Curie–Weiss temperatures (S + 1)/S times as large as these classical ones.", "The remaining notes are on the crystal's structure and ground state.", "A partly filled 5f shell has several states in r²SCAN, and a calculation can end in one that is up to 0.1 eV per atom above the lowest, with another gap and another ranking of the magnetic orders.", "r²SCAN puts the filled 5f levels of plutonium too high and the empty ones too low, so the real gap may be much wider than r²SCAN's.", "r²SCAN can choose the wrong magnetic order, or give one to a crystal that really has none."], "caution": "Some of these results are doubtful; see the notes after them.", "structure": {"cell": {"a": 4.132, "b": 13.931, "c": 14.119}, "sites": [["Rb", "4c", 0, 0.1081, 0.25], ["Li", "4c", 0, 0.8336, 0.25], ["Pu", "8f", 0, 0.3683, 0.0588], ["S", "4a", 0, 0, 0], ["S", "4c", 0, 0.4215, 0.25], ["S", "8f", 0, 0.2565, 0.6065]], "relaxed_in": "r²SCAN", "starting_structure": "a calculated one from the Alexandria database"}, "values": {"curie_temperature_K": null}, "ground_state": {"method": "r²SCAN", "program": "dft", "energy_above_hull_meV_per_atom": 0, "magnetic_order": "ferromagnetic"}, "notes_on_the_results": {"notes": ["The fit is too poor for any of the figures below to be given as a value. Such a misfit comes from couplings of more than two spins, from orbitals that are filled differently in different orders, or from longer couplings than could be fitted.", "They are fitted to E = −Σ J e·e over pairs of unit vectors, so a positive J favours parallel spins. There are 7 couplings, out to 7.3 Å, which take in those of longer bonds. Of the couplings, 5 are too small to tell from none, and taken as none. The fit has no separate term for one bond within that reach, at 7.21 Å, so its coupling is either missing or taken in by others. The fit misses the energies by 11 meV per spin, where those energies span 59 meV per spin. The spins are Pu 5.0 μB, by the orders' net moments. Spin–orbit coupling is left out, and the functional describes the f moments of Pu badly, so what follows may be far from the truth.", "The chief couplings in meV, each with the first atom's number of such neighbours: Pu–Pu +18.4 (1 at 5.40 Å), +8.1 (2 at 6.80 Å).", "All of one atom's couplings add up to: Pu +34.7 meV.", "In the model this order is stable against every small turn, so no spiral, canting or other order lies lower.", "In a classical Monte Carlo (UppASD) it orders at 4.5 K, against 134 K in mean field. Its couplings of over a twentieth of the strongest join the spins only into chains. The Monte Carlo's figure then rests on what little holds the order together, and on the shape of the sample that was simulated, so it isn't given as a value. Whether and where the real crystal orders would also depend on quantum fluctuations and on the anisotropy, which is left out. The Curie–Weiss temperature is +134 K for these classical spins.", "Magnons, by UppASD's linear spin-wave theory without anisotropy: their band is 28 meV wide, and some spins twist almost freely, at least in one direction, so no stiffness is given for the long waves.", "The remaining notes are on the crystal's structure and ground state.", "The ground state's moments on plutonium are the spins alone, without the orbital moments that spin–orbit coupling brings. The real moments on plutonium, and their order, may be quite different, or they may vanish.", "The gap depends on the magnetic order: on the k-points of the final runs in r²SCAN, an order with opposed spins at +1.1 meV per Pu has a gap about 0.6 eV wider than the given order's."]}, "run_times": {"this_property": ["r²SCAN single point, 3 runs (16 atoms, 48 k-points, spin-polarised): 2.2 to 4.8 min each on 4 vCPUs (Intel Xeon), summing to 11 min.", "r²SCAN single point, 14 runs (spin-polarised): from 54 s to 6.5 min (both of those: 32 atoms, 24 k-points) on 16 vCPUs, summing to 29 min.", "UppASD, classical Heisenberg Monte Carlo temperature scan with the model's ground state and spin waves (4 spins and 6 couplings per cell, supercells of some thousands of spins): 20 s on 16 vCPUs (AMD EPYC).", "Together these used 8.6 vCPU-hours."]}}